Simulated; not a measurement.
{"formula": "La3SbN2", "space_group": "Pmmn", "property": "infrared spectrum", "method": {"name": "r²SCAN, from the harmonic vibrations at Γ and the Born charges", "program": "dft", "known_error": "In our tests of r²SCAN on 200 measured infrared and Raman lines of 41 crystals, half of the frequencies were within 1.6% and nine in ten within 7%, soft ones worst, but no intensity was compared with a measurement."}, "notes": ["By symmetry, the optical modes are 6Ag + 2B1g + 4B2g + 6B3g, seen in Raman spectra alone; 5B1u + 5B2u + 3B3u, seen in infrared spectra alone; and 2Au, seen in neither.", "Only a few kinds of bond are examined in naming a mode's motion, so it may also stretch others.", "The lines are at their harmonic, transverse frequencies. Stability away from Γ wasn't calculated. Intensities are areas, averaged over directions and for a mole of the formula as it's written. A relative one has the largest as 100, and is null where symmetry forbids the line. Brackets give the direction of the field that is absorbed. Only the main shares of the kinetic energy are given.", "The values leave out spin–orbit coupling."], "caution": "Some of these results are doubtful; see the notes after them.", "values": {"infrared_active_lines": 13, "strongest_line_cm-1": null}, "structure": {"origin_choice": 2, "cell": {"a": 4.385, "b": 12.608, "c": 5.341}, "sites": [["La", "2a", 0.25, 0.25, 0.2226], ["La", "4e", 0.25, 0.0258, 0.7498], ["Sb", "2b", 0.25, 0.75, 0.3077], ["N", "4e", 0.25, 0.0588, 0.1826]], "relaxed_in": "r²SCAN", "starting_structure": "a calculated one from the Alexandria database"}, "ground_state": {"method": "r²SCAN", "program": "dft", "energy_above_hull_meV_per_atom": 13, "magnetic_order": "none"}, "notes_on_the_results": {"notes": ["In r²SCAN the least direct gap is only 0.14 eV, under our limit of 0.3 eV, below which the response to a field may not be converged. So the spectrum's numbers are only as calculated, and none but the number of lines counts as a value.", "The second strongest line, at 285 cm⁻¹, is 100% as strong as the strongest, so a small error could make them change places.", "The Born charges, as means over directions and each element's atoms, are 4.26 for La, −3.84 for Sb and −4.48 for N. A line's dipole needn't follow from the mean Born charges, since their principal values run from −5.12 to −2.50 for Sb.", "The remaining notes are on the crystal's structure and ground state.", "In r²SCAN, a gap as narrow as this crystal's is often half the real one, or less."]}, "run_times": {"this_property": ["r²SCAN DFPT Γ-point phonons, permittivity and Born charges with their ground state (12 atoms, 120 k-points, 648-point k-mesh for the density and further k-points of its own for the field's response): 2.9 min on 16 vCPUs (AMD EPYC)."]}}